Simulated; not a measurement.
{"formula": "Cs3NiCl5", "space_group": "P-1", "property": "orbital make-up of the electronic states", "method": {"name": "r²SCAN+U+rVV10 (U = 2.4 eV on Ni), with Löwdin's projections of the states", "program": "our DFT code", "known_error": "In our tests on eleven compounds of Cr to Ni, VASP's U, which acts on other orbitals than our DFT code's, gave the d states 1 to 9 points more of the valence edge, in one made the lowest empty state another band's, and moved the d states' centre up by up to 0.4 eV and the anion's p down by up to 0.6 in the five where those were compared, while another choice of orbitals often changes a share by 10 to 60% of itself."}, "notes": ["Our DFT code projects the states on free atoms' orbitals, made orthogonal by Löwdin's method, and our own script averages over energy, so counts and shares are approximate.", "A shell's centre is the mean energy of the middle 80% of its filled states, over all its element's atoms, and its marks are the means around their 10% and 90% points. Its count includes its share of the bonds, so a formally empty shell has one too.", "Energies are from the valence-band top, and states are counted down to −12 eV, or −17 for Cs 5p and Cl 3p. A shell may have gaps between its marks, so its centre is a mean and needn't be a level. Weight in a distant band can pull a mark far out, and the centre too.", "The U lowers the filled states of the shell that it acts on and raises the empty ones, so these figures depend on its size.", "The shares of the highest filled and the lowest empty state are means over any states that are degenerate with them. Those within 0.3 eV can differ, since a flatter band nearby can outweigh that state.", "The rest of the states lies in shells that aren't named, such as most elements' outer s, or in no orbital, as between the atoms. Most metals' empty p shells aren't projected on, so their neighbours' counts and shares take in part of that weight.", "The empty d shell of Cs isn't projected on, so the other atoms' shares take in part of that weight.", "These states are calculated without spin–orbit coupling, which would split Cs 5p.", "The remaining notes are on the crystal's structure and ground state.", "In our tests on five chlorides and bromides, the gap in r²SCAN with a U was up to 1.5 eV too narrow.", "r²SCAN+U+rVV10 can choose the wrong magnetic order, or give one to a crystal that really has none."], "caution": "The crystal's structure or ground state is in some doubt; see the notes after the results.", "values": {"filled_shells": {"Cs 5p": {"electrons_per_atom": 6.0, "centre_eV": -6.24, "lower_mark_eV": -6.5, "upper_mark_eV": -5.9}, "Ni 3d": {"electrons_per_atom": 8.2, "centre_eV": -3.39, "lower_mark_eV": -5.1, "upper_mark_eV": -0.8}, "Cl 3p": {"electrons_per_atom": 5.7, "centre_eV": -1.29, "lower_mark_eV": -3.2, "upper_mark_eV": -0.2}}, "shares_within_0.3_eV_of_the_valence_band_top_percent": {"Cl 3p": 93, "Ni 3d": 4, "the rest": 4}, "shares_within_0.3_eV_of_the_conduction_band_bottom_percent": {"Ni 3d": 82, "Cl 3p": 13, "the rest": 5}, "shares_of_the_highest_filled_state_percent": {"Cl 3p": 92, "Ni 3d": 4, "the rest": 4}, "shares_of_the_lowest_empty_state_percent": {"Ni 3d": 82, "Cl 3p": 13, "the rest": 5}}, "structure": {"cell": {"a": 9.071, "b": 9.077, "c": 9.595, "alpha": 62.69, "beta": 61.83, "gamma": 89.97}, "sites": [["Cs", "2i", 0.1542, 0.6522, 0.017], ["Cs", "2i", 0.2446, 0.2502, 0.5], ["Cs", "2i", 0.3294, 0.1531, 0.0155], ["Ni", "2i", 0.276, 0.7513, 0.4997], ["Cl", "1a", 0, 0, 0], ["Cl", "1e", 0.5, 0.5, 0], ["Cl", "2i", 0.0347, 0.8028, 0.6763], ["Cl", "2i", 0.2106, 0.6974, 0.3246], ["Cl", "2i", 0.2982, 0.5039, 0.6948], ["Cl", "2i", 0.4943, 0.9977, 0.3042]], "relaxed_in": "r²SCAN+U+rVV10 (U = 2.4 eV on Ni)", "starting_structure": "a measured one from the Crystallography Open Database"}, "ground_state": {"method": "r²SCAN+U+rVV10", "program": "our DFT code", "energy_above_hull_meV_per_atom": 49, "magnetic_order": "antiferromagnetic", "kind_of_order_is_decided_in_this_method": false}, "notes_on_the_results": {"notes": ["The highest energy at which Cs 5p holds most of the states is −5.94 eV, and the next band begins 0.85 eV above that.", "The remaining notes are on the crystal's structure and ground state.", "The crystal's structure is within 0.1 Å of space group C2/c.", "The crystal's relaxation began in space group I4/mcm with 18 atoms in the primitive cell, and didn't keep that symmetry.", "The magnetic order is undecided, since the lowest states are too close to rank with confidence.", "The gap depends on the order: in r²SCAN+U+rVV10 and on the same k-points, another state, with a net moment of 2.0 μB per formula unit, has a gap that is 0.07 eV narrower."]}, "run_times": {"this_property": ["Our DFT code, r²SCAN+U+rVV10 single point with density of states (36 atoms, 36 k-points, 224-point k-mesh for the density of states, spin-polarised): 26 min on 16 vCPUs (AMD EPYC)."]}}